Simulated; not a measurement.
{"formula": "La2MgZn4In3", "space_group": "P-4m2", "property": "optical response and colour of a metal", "method": {"name": "r²SCAN", "program": "dft", "known_error": "In our tests on 21 metals, its reflectance near 633 nm missed the measured one by 4 percentage points in the median, but by 19 to 28 in copper, TiN and AuAl₂, and in an earlier test by 38 in VN."}, "notes": ["The spectrum is that of independent particles, without local fields or spin–orbit coupling. The free electrons' damping isn't calculated, but taken as 0.1 eV. The transitions between bands are smeared by 0.1 eV, and their lifetimes, which would smooth peaks and dips, are left out.", "A reflectance is a flat surface's at normal incidence, and the colour is that of its mirror reflection in daylight. They and ε are means over polarisations. The film is free-standing and has that mean ε, and the sunlight is AM1.5G. The sphere is far smaller than the wavelength, and a value for a range is a mean over photon energy.", "r²SCAN misplaces the f levels of La, so the transitions from or to them are unreliable.", "The lowest plasmon is taken as the first energy at which ε₁ rises through zero with an ε₂ under 2, or under 5 if that zero is sharp. The strongest peak of energy loss can lie far higher. Over 8 eV ε₁ often grazes zero, so the plasmon can be many eV wide, and another zero could have counted. Its energy hasn't been tested against measurement."], "structure": {"cell": {"a": 4.498, "c": 11.272}, "sites": [["La", "2g", 0, 0.5, 0.2597], ["Mg", "1a", 0, 0, 0], ["Zn", "1c", 0.5, 0.5, 0.5], ["Zn", "1d", 0, 0, 0.5], ["Zn", "2g", 0, 0.5, 0.8619], ["In", "1b", 0.5, 0.5, 0], ["In", "2g", 0, 0.5, 0.6317]], "relaxed_in": "r²SCAN", "starting_structure": "a calculated one from the Alexandria database"}, "values": {"unscreened_plasma_energy_of_free_electrons_eV": 4.4, "least_unscreened_plasma_energy_over_polarisations_eV": 3.55, "polarisation_of_plasmon_and_onset": "across c", "lowest_plasmon_eV": 12.02, "interband_onset_eV": null, "reflectance_percent": {"450 nm": 55, "550 nm": 55, "633 nm": 56, "650 nm": 56}, "permittivity_at_633_nm": {"ε1": -0.69, "ε2": 22}, "interband_ε2": {"0.5 eV": 55, "0.75 eV": 30, "1 eV": 25, "1.25 eV": 26, "1.5 eV": 21, "2 eV": 21, "3 eV": 14, "5 eV": 6.0}, "plasmonic_quality_−ε1/ε2_at_633_nm": 0.03, "colour_CIELAB": {"L*": 79, "a*": 0, "b*": 0, "C*": 0}, "sunlight_absorbed_by_an_opaque_piece_percent": 41, "daylight_through_a_10_nm_film_percent": 21, "width_of_hyperbolic_range_eV": 0.0, "absorption_of_a_small_sphere_in_water_um2_per_um3": {"400 to 700 nm": 15, "700 to 1350 nm": 5.6}, "mean_interband_ε2_from_800_to_2500_nm": 29}, "ground_state": {"method": "r²SCAN", "program": "dft", "energy_above_hull_meV_per_atom": 22, "magnetic_order": "none"}, "notes_on_the_results": {"notes": ["The free electrons' plasma energy is 4.40 eV (4.8 across c and 3.6 along c). The plasmon is given for light polarised across c, where the crystal conducts best. That polarisation's ε₁ first rises through zero at 1.10 eV, but with an ε₂ of 24 that is too damped to count as a plasmon. The lowest zero that is sharp, or has little loss, is the plasmon at 12.02 eV.", "For light polarised across c, the ε₂ of the transitions between bands is already over 1 at 0.3 eV, the lowest energy that is looked at, so no onset is given. A clear window, in which it stays under 1 just above the plasmon, is looked for only where the plasmon lies under 5 eV.", "At 633 nm, by axis, ε is 0.11 + 24i across c and −2.3 + 19i along c.", "The absorption of a small sphere of it in water has no strong, clear peak between 0.5 and 5 eV, but rises to 74 μm² per μm³ by 5 eV. The sphere's plasmon needs ε₁ near −3.5 and a small ε₂.", "From 1.10 eV to 1.99 eV, ε₁ is negative for one polarisation and positive for another. But to count as hyperbolic it has to be larger in size than ε₂ in both, and no such range is 0.05 eV wide. Within that stretch it comes nearest at 1.55 eV, where ε is 4.4 + 21i across c and −4.5 + 23i along c."]}, "run_times": {"this_property": ["r²SCAN single point with independent-particle optics (10 atoms, 256 k-points, 128-point k-mesh for the optics, 150 bands, k·p interpolation between the k-points): 2.1 min on 4 vCPUs (AMD EPYC)."]}}